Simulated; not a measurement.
{"material": "amorphous Hf₀.₈Zr₀.₂O₁.₂₂N₀.₅₂ on GaN", "family": "amorphous insulators on GaN and silicon carbide", "design": {"channel": "GaN", "host": "Hf", "guest": "Zr", "share": 0.2, "nitrogen": 0.3}, "what": "one cell of amorphous Hf₀.₈Zr₀.₂O₁.₂₂N₀.₅₂", "formula": "Hf28Zr7N18O43", "method": "Quenched from the melt with the learned potential PET-MAD, which also gave the vibrations, and relaxed with its cell in r²SCAN (our DFT code). The gap with vibrations is from one snapshot, so its difference from the gap at rest is noisy. A gap is at Γ. It passes over one filled level for every 20 anions, and up to as many empty ones that are spread over fewer than ten atoms. The optical permittivity is from r²SCAN in VASP.", "check_against_measurements": {"summary": "Barriers for holes were compared with 18 photoemission values from three groups, mostly of simple oxides on GaN. A change of insulator within one group's values was 0.63 eV off, against 1.03 eV for predicting no change, but among the metal oxides alone it was hardly better than predicting no change. Barriers for electrons failed the same check (1.6 eV off, no better than no change), and oxynitrides, the interface's own dipole and the other properties are unchecked.", "properties": {"barrier for holes": {"bar": "missed, with an error in a change of 0.63 eV, where 0.5 was allowed and predicting no change gives 1.03", "least_change_taken_as_resolved": "0.65 eV"}}, "failed": {"barrier for electrons": "an error in a change of 1.63 eV, against a bar of 0.50 and 1.60 for predicting no change"}}, "known_limit": "Against 12 measured cases on GaN and SiC, ten of this method's conduction edges were within about 0.8 eV, as often high as low. MgO's was about 3 eV too low, and that of an oxide of Al and Ti 1.5 eV too high. So a change in the barrier for electrons between insulators was no better than predicting none.", "caveats": ["By our own rule, a cell is partly crystallised if its cations' strongest Bragg peak is over half a perfect crystal's. Glassy ones have 0.15 to 0.4 of it, and some lie between.", "The hybrid's gaps of these glasses can miss those of real films by about 2 eV either way. Silica's is 9.9 eV against a measured 8.9 (Afanas'ev and Stesmans, 2000), and MgO's barriers on GaN are 2.3 eV for holes and 0.1 for electrons, against a measured 1.2 and 2.8 (Supardan and colleagues, 2019)."], "quench_ps": 13.8, "partly_crystallised": false, "density_g_cm3": 8.442, "optical_permittivity_zz": 5.126, "gap_ev": {"r2scan": 3.336, "hse06": 4.18, "dielectric_dependent_pbe0": 4.485, "dielectric_dependent_pbe0_with_vibrations": 4.234}, "cations": {"Hf": {"anions_around": 6.321, "median_bond_angstrom": 2.135}, "Zr": {"anions_around": 6.0, "median_bond_angstrom": 2.127}}, "largest_force_left_ev_angstrom": 0.043, "structure_from_learned_potential": {"lattice_angstrom": [[10.895, 0.0, 0.0], [0.0, 10.895, 0.0], [0.0, 0.0, 10.895]], "sites_fractional": [["Hf", 0.0238, 0.8195, 0.7846], ["Hf", 0.8613, 0.3272, 0.9012], ["O", 0.6703, 0.975, 0.1528], ["Hf", 0.5524, 0.2301, 0.8661], ["O", 0.3544, 0.1618, 0.8588], ["N", 0.2848, 0.3987, 0.6788], ["O", 0.2833, 0.2353, 0.1742], ["Hf", 0.1514, 0.1464, 0.4958], ["O", 0.417, 0.6298, 0.8159], ["Zr", 0.2504, 0.5555, 0.799], ["N", 0.4218, 0.8803, 0.6916], ["O", 0.655, 0.0894, 0.9243], ["Hf", 0.5409, 0.5432, 0.6758], ["O", 0.9716, 0.4094, 0.0183], ["O", 0.6803, 0.8706, 0.8412], ["N", 0.1943, 0.7753, 0.4103], ["O", 0.1786, 0.98, 0.13], ["N", 0.5097, 0.1626, 0.4654], ["O", 0.2846, 0.2764, 0.4443], ["O", 0.6149, 0.7807, 0.2972], ["Hf", 0.0563, 0.6625, 0.5006], ["O", 0.5269, 0.3688, 0.7444], ["Hf", 0.8924, 0.9203, 0.5374], ["O", 0.5351, 0.2427, 0.2433], ["Hf", 0.8132, 0.6107, 0.6716], ["O", 0.9028, 0.9016, 0.9262], ["Zr", 0.6481, 0.1639, 0.1111], ["O", 0.7323, 0.9593, 0.6303], ["N", 0.189, 0.6301, 0.629], ["Zr", 0.7492, 0.4429, 0.1539], ["Hf", 0.5615, 0.6223, 0.3961], ["Hf", 0.4083, 0.2521, 0.6108], ["Hf", 0.767, 0.7402, 0.9503], ["Hf", 0.0192, 0.0359, 0.0186], ["N", 0.1409, 0.1784, 0.9773], ["O", 0.4855, 0.4055, 0.5086], ["O", 0.5849, 0.7495, 0.0181], ["Hf", 0.304, 0.7781, 0.5753], ["O", 0.1759, 0.8733, 0.6788], ["N", 0.0963, 0.752, 0.165], ["O", 0.4809, 0.203, 0.0322], ["Hf", 0.3213, 0.1024, 0.0407], ["Hf", 0.2319, 0.6396, 0.2631], ["Hf", 0.9057, 0.1477, 0.3376], ["N", 0.9342, 0.752, 0.6161], ["O", 0.9365, 0.0127, 0.1971], ["N", 0.9959, 0.2608, 0.4766], ["Hf", 0.295, 0.9854, 0.7722], ["O", 0.7693, 0.2564, 0.2425], ["O", 0.9319, 0.5001, 0.5371], ["O", 0.8198, 0.4406, 0.7528], ["O", 0.9051, 0.6798, 0.8395], ["O", 0.3857, 0.5643, 0.3335], ["Hf", 0.5059, 0.8019, 0.8407], ["Hf", 0.8857, 0.323, 0.6174], ["O", 0.3509, 0.7501, 0.1558], ["N", 0.0187, 0.0217, 0.4377], ["N", 0.3844, 0.911, 0.9542], ["O", 0.8909, 0.1433, 0.9388], ["N", 0.6987, 0.3183, 0.9966], ["O", 0.1497, 0.5155, 0.1458], ["Hf", 0.1039, 0.9077, 0.3024], ["Zr", 0.188, 0.2673, 0.8003], ["Hf", 0.2194, 0.8137, 0.0303], ["Hf", 0.0047, 0.417, 0.3617], ["O", 0.2137, 0.4147, 0.9202], ["O", 0.0088, 0.2908, 0.7544], ["N", 0.9011, 0.5195, 0.2478], ["O", 0.4231, 0.0203, 0.1886], ["O", 0.8439, 0.7655, 0.1218], ["N", 0.6753, 0.5841, 0.5461], ["N", 0.2438, 0.1359, 0.6561], ["O", 0.9528, 0.9804, 0.7081], ["O", 0.7756, 0.191, 0.7152], ["N", 0.4287, 0.6383, 0.5519], ["Hf", 0.3037, 0.4929, 0.5063], ["Hf", 0.9757, 0.6022, 0.1059], ["Hf", 0.7916, 0.0191, 0.8147], ["Zr", 0.5062, 0.8573, 0.1422], ["N", 0.1476, 0.5219, 0.3983], ["O", 0.7486, 0.2642, 0.4917], ["O", 0.6579, 0.6455, 0.7869], ["O", 0.1368, 0.9372, 0.9008], ["N", 0.6292, 0.4869, 0.2863], ["O", 0.0295, 0.2715, 0.237], ["Hf", 0.7865, 0.8701, 0.2569], ["Hf", 0.6595, 0.1126, 0.5685], ["O", 0.5318, 0.1354, 0.7014], ["Hf", 0.6096, 0.3286, 0.3843], ["O", 0.2447, 0.0366, 0.3732], ["Zr", 0.3831, 0.1542, 0.3209], ["Zr", 0.1414, 0.3327, 0.0922], ["O", 0.7947, 0.5672, 0.0233], ["O", 0.7731, 0.0191, 0.4015], ["O", 0.9258, 0.8103, 0.3719], ["O", 0.1559, 0.6962, 0.8966]]}, "structure_after_r2scan": {"lattice_angstrom": [[10.871, -0.141, 0.049], [-0.141, 10.9, 0.038], [0.049, 0.038, 10.919]], "sites_fractional": [["Hf", 0.0252, 0.8201, 0.7846], ["Hf", 0.8657, 0.3222, 0.9015], ["O", 0.674, 0.9742, 0.1551], ["Hf", 0.5625, 0.2292, 0.8648], ["O", 0.3485, 0.1601, 0.8582], ["N", 0.2879, 0.4008, 0.6794], ["O", 0.2825, 0.2404, 0.1716], ["Hf", 0.149, 0.1482, 0.4964], ["O", 0.4152, 0.6273, 0.8149], ["Zr", 0.2465, 0.5557, 0.7974], ["N", 0.4264, 0.8782, 0.6914], ["O", 0.6496, 0.0816, 0.9283], ["Hf", 0.5365, 0.5413, 0.6741], ["O", 0.9694, 0.4102, 0.0189], ["O", 0.6859, 0.866, 0.8396], ["N", 0.1946, 0.7762, 0.4097], ["O", 0.1835, 0.981, 0.128], ["N", 0.5079, 0.1637, 0.4645], ["O", 0.2835, 0.2801, 0.4432], ["O", 0.6167, 0.7774, 0.2997], ["Hf", 0.0532, 0.6622, 0.4994], ["O", 0.528, 0.3643, 0.7407], ["Hf", 0.8906, 0.9182, 0.5386], ["O", 0.5297, 0.2568, 0.2411], ["Hf", 0.811, 0.6088, 0.6763], ["O", 0.9054, 0.901, 0.9272], ["Zr", 0.6367, 0.1601, 0.116], ["O", 0.7323, 0.9612, 0.6323], ["N", 0.1869, 0.6286, 0.625], ["Zr", 0.7489, 0.4402, 0.1532], ["Hf", 0.5631, 0.6208, 0.396], ["Hf", 0.4098, 0.2536, 0.6119], ["Hf", 0.7689, 0.7399, 0.9545], ["Hf", 0.0198, 0.0339, 0.0198], ["N", 0.1388, 0.1821, 0.98], ["O", 0.4856, 0.4086, 0.5064], ["O", 0.5853, 0.7486, 0.0169], ["Hf", 0.3065, 0.7769, 0.5733], ["O", 0.1809, 0.8722, 0.6798], ["N", 0.0975, 0.7533, 0.1656], ["O", 0.4798, 0.213, 0.0257], ["Hf", 0.3187, 0.1097, 0.0402], ["Hf", 0.2331, 0.6409, 0.2615], ["Hf", 0.9058, 0.1433, 0.3342], ["N", 0.9352, 0.7506, 0.6189], ["O", 0.9425, 0.0124, 0.1978], ["N", 0.9909, 0.2572, 0.4762], ["Hf", 0.3021, 0.9855, 0.7704], ["O", 0.7636, 0.2494, 0.2487], ["O", 0.9293, 0.4974, 0.5358], ["O", 0.8258, 0.439, 0.7565], ["O", 0.9065, 0.6788, 0.844], ["O", 0.385, 0.5664, 0.3327], ["Hf", 0.5104, 0.7964, 0.8363], ["Hf", 0.885, 0.3223, 0.6188], ["O", 0.3515, 0.7562, 0.1577], ["N", 0.0182, 0.0202, 0.4377], ["N", 0.3924, 0.9096, 0.955], ["O", 0.8923, 0.1389, 0.9397], ["N", 0.703, 0.3108, 0.9976], ["O", 0.1545, 0.5212, 0.1383], ["Hf", 0.1045, 0.9083, 0.3034], ["Zr", 0.1875, 0.264, 0.8013], ["Hf", 0.2207, 0.8161, 0.0296], ["Hf", 0.9997, 0.4172, 0.3631], ["O", 0.2075, 0.4152, 0.9167], ["O", 0.009, 0.2846, 0.7526], ["N", 0.903, 0.5176, 0.2447], ["O", 0.4355, 0.0349, 0.1826], ["O", 0.8457, 0.7659, 0.1238], ["N", 0.6751, 0.5857, 0.5494], ["N", 0.2454, 0.1367, 0.6543], ["O", 0.9533, 0.9791, 0.7077], ["O", 0.769, 0.1913, 0.7242], ["N", 0.4278, 0.6376, 0.5513], ["Hf", 0.3002, 0.4911, 0.5036], ["Hf", 0.9776, 0.6042, 0.1032], ["Hf", 0.7927, 0.0183, 0.8175], ["Zr", 0.5034, 0.8647, 0.1267], ["N", 0.1447, 0.5221, 0.3954], ["O", 0.7426, 0.2664, 0.5023], ["O", 0.6557, 0.6431, 0.7872], ["O", 0.1416, 0.9409, 0.9006], ["N", 0.6355, 0.488, 0.2891], ["O", 0.0277, 0.2739, 0.2371], ["Hf", 0.7828, 0.8654, 0.2597], ["Hf", 0.6544, 0.1101, 0.5712], ["O", 0.5259, 0.1319, 0.7018], ["Hf", 0.6109, 0.3292, 0.3867], ["O", 0.2421, 0.0404, 0.3701], ["Zr", 0.3812, 0.1609, 0.3188], ["Zr", 0.1404, 0.3368, 0.0926], ["O", 0.7913, 0.5674, 0.0263], ["O", 0.773, 0.0152, 0.4024], ["O", 0.9241, 0.8076, 0.3743], ["O", 0.1568, 0.6989, 0.8961]]}, "run_times": ["r²SCAN and HSE06 on the channel's crystal in our DFT code (4 atoms): 11 s on 16 vCPUs (Intel Xeon).", "melt, quench and vibrations of the glass with PET-MAD, 6 runs (96 atoms): 1,686 to 1,730 s each on 4 vCPUs (AMD EPYC).", "r²SCAN relaxation of the glass in our DFT code, 6 runs (96 atoms): 181 to 949 s each on 16 vCPUs (AMD EPYC, Intel Xeon).", "levels of the glass in our DFT code, once with HSE06 and twice with dielectric-dependent PBE0, 6 runs (96 atoms): 407 to 654 s each on 16 vCPUs (AMD EPYC, Intel Xeon).", "melt and quench of the insulator on the channel with PET-MAD, 10 runs (285 atoms): 857 to 1,638 s each on 16 vCPUs (AMD EPYC, Intel Xeon).", "r²SCAN relaxation of the stack in our DFT code, 10 runs (375 atoms): 457 to 1,540 s each on 16 vCPUs (Intel Xeon)."]}